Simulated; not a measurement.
{"formula": "Ag3Ti3S8", "space_group": "R-3m", "property": "plasma frequency and Fermi velocity", "method": {"name": "r²SCAN", "program": "The DFT code and BoltzTraP2 26.3.1", "known_error": "In our tests on 28 metals, its plasma frequencies missed the measured ones by 13% in the median and were mostly too high, most of all in the magnets Fe and FeSn, at 1.7 and 2.6 times the measured."}, "notes": ["BoltzTraP2 interpolated the bands from 231 irreducible k-points. The sums over the Fermi surface are at 300 K, without spin–orbit coupling. The plasma frequency is Drude's, unscreened. All electrons are taken to have one mean free path λ, which isn't calculated. Correlations that make electrons heavier are left out."], "values": {"plasma_frequency_eV": 1.75, "rms_fermi_velocity_1e5_m_per_s": 2.7, "resistivity_times_mean_free_path_1e-16_ohm_m2": 46.3, "lowest_plasma_frequency_eV": 1.48, "highest_plasma_frequency_eV": 2.18, "resistivity_times_mean_free_path_along_best_axis_1e-16_ohm_m2": 32.2, "resistivity_times_mean_free_path_along_worst_axis_1e-16_ohm_m2": 59.1}, "structure": {"cell": {"a": 7.186, "c": 18.863}, "sites": [["Ag", "3a", 0, 0, 0], ["Ag", "6c", 0, 0, 0.371], ["Ti", "9d", 0.5, 0, 0.5], ["S", "6c", 0, 0, 0.2394], ["S", "18h", 0.1544, 0.8456, 0.0948]], "relaxed_in": "r²SCAN", "starting_structure": "a calculated one from the Alexandria database"}, "ground_state": {"method": "r²SCAN", "program": "dft", "energy_above_hull_meV_per_atom": 35, "magnetic_order": "none"}, "notes_on_the_results": {"notes": ["The plasma frequency is 1.48 eV in the ab plane and 2.18 along c, with a root mean square of 1.75. On their own k-mesh, these sums have 0.32 states per eV and atom at the Fermi level.", "The resistivity times λ is 59.1 × 10⁻¹⁶ Ω m² in the ab plane and 32.2 along c, with a harmonic mean of 46.3."]}, "run_times": {"this_property": ["r²SCAN single point with band energies, 5 runs (14 atoms, 196 k-points): from 7 s (bands at 40 k-points) to 22 s (bands at 320 k-points) on 16 vCPUs (AMD EPYC), summing to 77 s.", "BoltzTraP2, band interpolation and Boltzmann transport, 3 runs (14 atoms, 7 bands): from 3 s (40 irreducible k-points) to 4 s (231 irreducible k-points) on 4 vCPUs (AMD EPYC), summing to 10 s.", "Together these used 21 vCPU-minutes."]}}